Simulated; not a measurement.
{"formula": "Mg2GaSbN4", "space_group": "Pmn2_1", "property": "Seebeck coefficient against doping and temperature", "of": {"carriers": "holes"}, "method": {"name": "Boltzmann equation at a constant relaxation time, on HSE06's bands with spin–orbit coupling, as our own script fitted them to its levels and r²SCAN's", "program": "The DFT code and BoltzTraP2 26.3.1"}, "notes": ["BoltzTraP2 interpolated the bands from 216 k-points that symmetry leaves distinct, and misses further points near the edges by about 2 meV.", "Each mass is that of one parabolic band with as many holes and the same conductivity or Seebeck coefficient.", "The values without an axis are for grains of all orientations side by side.", "While one sign of carrier conducts, the coefficient depends on how the relaxation time changes with energy, and not on its length. The second set of values has scattering in proportion to the density of states, which in doped crystals missed measurements by more, nearly always falling short, and sometimes had the wrong sign.", "Doping only moves the Fermi level in the static crystal's bands, which is crude at 10²¹ per cm³. Phonon drag and polarons are left out, and whether the crystal can be so doped or so heated isn't calculated.", "The remaining notes are on the crystal's structure and ground state.", "The gap in r²SCAN is typically 20 to 30% too narrow, by our tests."], "caution": "Some of these results are doubtful; see the notes after them.", "values": {"net_doping_per_cm3": [1e+18, 1e+19, 1e+20, 1e+21], "seebeck_coefficient_microvolt_per_K": {"300 K": [650, 452, 260, 92], "600 K": [738, 540, 343, 157], "900 K": [790, 592, 394, 204]}, "seebeck_coefficient_with_scattering_by_density_of_states_microvolt_per_K": {"300 K": [584, 387, 205, 65], "600 K": [682, 484, 289, 105], "900 K": [730, 532, 334, 144]}, "seebeck_coefficient_by_axis_microvolt_per_K": {"a": {"300 K": [638, 440, 250, 89], "600 K": [734, 536, 340, 158], "900 K": [789, 591, 393, 204]}, "b": {"300 K": [676, 478, 283, 109], "600 K": [764, 566, 368, 179], "900 K": [816, 618, 420, 228]}, "c": {"300 K": [672, 474, 276, 90], "600 K": [736, 538, 340, 146], "900 K": [781, 582, 384, 192]}}, "conductivity_over_relaxation_time_1e18_per_ohm_m_s": {"300 K": [0.018, 0.18, 1.8, 17], "600 K": [0.017, 0.17, 1.6, 16], "900 K": [0.014, 0.14, 1.4, 14]}, "conductivity_over_relaxation_time_by_axis_1e18_per_ohm_m_s": {"a": {"300 K": [0.035, 0.35, 3.3, 31], "600 K": [0.03, 0.3, 3.0, 28], "900 K": [0.026, 0.26, 2.6, 24]}, "b": {"300 K": [0.0047, 0.048, 0.49, 5.8], "600 K": [0.0054, 0.054, 0.55, 5.7], "900 K": [0.0054, 0.054, 0.54, 5.4]}, "c": {"300 K": [0.014, 0.14, 1.4, 15], "600 K": [0.014, 0.14, 1.4, 13], "900 K": [0.012, 0.12, 1.2, 11]}}, "fermi_level_below_the_valence_band_top_eV": {"300 K": [-0.13, -0.07, 0.0, 0.1], "600 K": [-0.31, -0.19, -0.07, 0.08], "900 K": [-0.53, -0.35, -0.17, 0.03]}, "conductivity_mass_in_electron_masses": {"300 K": [1.6, 1.6, 1.6, 1.6], "600 K": [1.7, 1.7, 1.7, 1.8], "900 K": [1.9, 1.9, 2.0, 2.1]}, "seebeck_mass_in_electron_masses": {"300 K": [3.4, 3.4, 3.4, 3.2], "600 K": [3.3, 3.3, 3.3, 3.3], "900 K": [3.3, 3.3, 3.3, 3.3]}, "highest_power_factor_over_relaxation_time_1e10_W_per_m_K2_s": {"300 K": 17, "600 K": 38, "900 K": 56}, "doping_at_that_power_factor_per_cm3": {"300 K": 5e+20, "600 K": 1e+21, "900 K": 1e+21}, "seebeck_coefficient_at_that_power_factor_microvolt_per_K": {"300 K": 142, "600 K": 157, "900 K": 204}, "gap_of_these_bands_eV": 2.64}, "structure": {"cell": {"a": 6.55, "b": 5.872, "c": 5.34}, "sites": [["Mg", "4b", 0.2497, 0.1658, 0], ["Ga", "2a", 0, 0.3377, 0.4949], ["Sb", "2a", 0, 0.6579, 0.9945], ["N", "2a", 0, 0.3436, 0.1298], ["N", "2a", 0, 0.6499, 0.6212], ["N", "4b", 0.2482, 0.1757, 0.6063]], "relaxed_in": "r²SCAN", "starting_structure": "a calculated one from the Alexandria database"}, "ground_state": {"method": "r²SCAN", "program": "dft", "energy_above_hull_meV_per_atom": 0, "magnetic_order": "none"}, "notes_on_the_results": {"notes": ["The bands are r²SCAN's, corrected by a fit to HSE06's own levels at 50 k-points. Near the edges the fit misses a point that is left out of it by about 10 meV, on average.", "The bands have a gap of 2.64 eV, against a gap of 1.86 eV in r²SCAN with spin–orbit coupling.", "Within 0.3 eV of their top, the valence bands have maxima at Γ (one valley), at Γ (one valley, 0.02 eV lower), at the zone-boundary point k = (0, 0.5, 0) (one valley, 0.21 eV lower), at the zone-boundary point k = (0, 0, 0.5) (one valley, in one spin–orbit branch, 0.22 eV lower) and further off at other points. Here k is in the reciprocal axes of the conventional cell. Near the valence band's top the fit misses one of HSE06's own levels by 36 meV, so a valley there may be only the fit's, and the holes' masses and coefficients may be well off. Valleys with a barrier of under 15 meV between them count as one. Where the coupling parts the spins, a valley that is named for a point may lie beside it.", "The highest power factor is sought among the dopings of 10¹⁷ to 10²¹ per cm³ that give the coefficient the carriers' own sign, and leave the Fermi level within 0.5 eV of the gap. At 600 and 900 K it is still rising at one of those limits."], "on_the_method": {"known_error": "In our only tests with gaps over 1 eV in r²SCAN, on three oxides and TiCoSb, whose gaps reach 2.2 eV, it fell short of all 14 measured coefficients, typically by a third."}}, "run_times": {"this_property": ["r²SCAN+SOC single point with band energies, 7 runs (16 atoms, 48 k-points): from 16 s (bands at 4 k-points) to 59 s (bands at 109 k-points) on 16 vCPUs (AMD EPYC), summing to 3.3 min.", "Gaussian-process model of a hybrid's correction to the bands, 4 runs: 1 to 3 s each on 4 vCPUs (AMD EPYC), summing to 7 s.", "HSE06+SOC single point with band energies, 4 runs (16 atoms, 3×3×3 k-mesh, light settings): from 2.9 min (bands at 9 k-points) to 4.3 min (bands at 12 k-points) on 16 vCPUs (AMD EPYC), summing to 16 min.", "BoltzTraP2, band interpolation and Boltzmann transport (16 atoms, 16 bands, 216 irreducible k-points): 21 s on 4 vCPUs (AMD EPYC).", "BoltzTraP2, band interpolation and search for valleys (16 atoms, 16 bands, 216 irreducible k-points): 15 s on 4 vCPUs (AMD EPYC).", "Together these used 5.1 vCPU-hours."]}}